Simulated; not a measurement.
{"formula": "InSiS3", "space_group": "P-31m", "property": "lattice thermal conductivity", "of": {"temperature_K": 600}, "method": {"name": "the phonons' Boltzmann equation with three-phonon, four-phonon and isotope scattering, and wave-like tunnelling between branches, on forces from r²SCAN+rVV10", "program": "The DFT code, phono3py 4.13 and FourPhonon 1.3, with our own scripts for the force constants", "known_error": "In our test of r²SCAN+rVV10 near 300 K on 14 crystals of layers or chains, and none of molecules, it was typically a factor of 1.4 from the measured value, and mostly too high."}, "notes": ["The crystal is taken as perfectly ordered, and any mixing of its elements on one kind of site, as in a solid solution, would usually lower the conductivity, and greatly if their masses differ widely.", "The conductivity is a mean over directions, for the perfect lattice as it is at 0 K, whether or not that survives to this temperature.", "The force constants were fitted to the forces in 96 randomly displaced supercells, with Born charges found by perturbation theory with r²SCAN.", "Across weak bonds the value is the least sure: in three layered crystals, other random supercells moved it by 11 to 24%, and the ratio of the best direction to the worst by up to 37%.", "The strongest bonds set the cubic forces' share, which says little of a loosely held atom.", "The carriers' medians are weighted by the heat that each mode carries, and that of the free path needn't be the product of the other two. These medians follow whichever modes still carry the heat, so more scattering can raise them.", "The carriers' speed along a direction is only its part that way, and the figures that name no direction are of the mean.", "Branches are counted from the lowest at each wavevector.", "The phonons' mesh has 1,089 wavevectors, and a listed mode's share of the heat is that of all its equivalent wavevectors together. The modes nearest Γ also stand for the longer waves that the mesh misses, so their shares, and those of the lowest frequencies, depend on the mesh.", "Tunnelling between branches is in the conductivity, and is left out of the shares of the heat and of the medians.", "The grains' walls are taken to scatter every phonon. The values by axis within one grain have the bulk crystal's tunnelling.", "Wavevectors q are in the reciprocal axes of the conventional cell.", "The remaining notes are on the crystal's structure and ground state.", "The gap in r²SCAN+rVV10 is typically 20 to 30% too narrow, by our tests."], "caution": "Some of these results are doubtful; see the notes after them.", "values": {"conductivity_W_per_m_K": 2.6, "conductivity_by_axis_W_per_m_K": {"a": 3.3, "b": 3.3, "c": 1.1}, "isotopically_pure_conductivity_W_per_m_K": 2.6, "conductivity_in_100_nm_grains_W_per_m_K": 1.7, "conductivity_by_axis_within_one_100_nm_grain_W_per_m_K": {"a": 2.3, "b": 2.3, "c": 0.66}, "frequency_below_which_heat_is_carried_in_100_nm_grains_cm-1": {"50%": 43, "90%": 118}, "percent_of_heat_by_the_lowest_three_branches_in_100_nm_grains": 72, "lattice_thermal_diffusivity_mm2_per_s": 1.4, "isochoric_heat_capacity_MJ_per_m3_K": 1.82, "heat_carriers": {"median_free_path_nm": 42, "median_speed_km_per_s": 3.1, "median_lifetime_ps": 13, "percent_of_heat_capacity_that_carries_half_the_heat": 0.62}, "heat_carriers_along_the_best_direction": {"median_speed_km_per_s": 2.9, "median_lifetime_ps": 12, "percent_of_heat_capacity_that_carries_half_the_heat": 0.35}, "heat_carriers_along_the_worst_direction": {"median_speed_km_per_s": 1.8, "median_lifetime_ps": 25, "percent_of_heat_capacity_that_carries_half_the_heat": 0.1}, "frequency_below_which_heat_is_carried_cm-1": {"50%": 37, "90%": 87}, "percent_of_heat_by_frequency_cm-1": {"0 to 20": 13, "20 to 40": 47, "40 to 60": 18, "60 to 80": 7, "80 to 100": 7, "100 to 120": 2, "120 to 140": 2, "140 to 160": 1, "over 160": 4}, "percent_of_heat_by_branch": {"1": 25, "2": 25, "3": 30, "4": 11, "5": 1, "6": 2, "7 to 30": 6}, "modes_that_carry_the_most_heat": [{"branch": 3, "at": "q = (1/11, 0, 1/9)", "equivalent_wavevectors": 12, "frequency_cm-1": 34, "speed_km_per_s": 5.5, "lifetime_ps": 21, "percent_of_heat": 9.0}, {"branch": 3, "at": "q = (1/11, 0, 0)", "equivalent_wavevectors": 6, "frequency_cm-1": 33, "speed_km_per_s": 5.8, "lifetime_ps": 24, "percent_of_heat": 6.0}, {"branch": 2, "at": "q = (1/11, 0, 1/9)", "equivalent_wavevectors": 12, "frequency_cm-1": 21, "speed_km_per_s": 3.2, "lifetime_ps": 31, "percent_of_heat": 4.5}, {"branch": 1, "at": "q = (1/11, 0, 1/9)", "equivalent_wavevectors": 12, "frequency_cm-1": 18, "speed_km_per_s": 2.4, "lifetime_ps": 51, "percent_of_heat": 4.3}, {"branch": 3, "at": "q = (1/11, 0, 2/9)", "equivalent_wavevectors": 12, "frequency_cm-1": 37, "speed_km_per_s": 4.4, "lifetime_ps": 16, "percent_of_heat": 3.8}, {"branch": 2, "at": "q = (1/11, 0, 0)", "equivalent_wavevectors": 6, "frequency_cm-1": 19, "speed_km_per_s": 3.4, "lifetime_ps": 39, "percent_of_heat": 3.4}, {"branch": 2, "at": "q = (1/11, 0, 4/9)", "equivalent_wavevectors": 12, "frequency_cm-1": 39, "speed_km_per_s": 4.5, "lifetime_ps": 13, "percent_of_heat": 3.0}, {"branch": 2, "at": "q = (1/11, 0, 1/3)", "equivalent_wavevectors": 12, "frequency_cm-1": 37, "speed_km_per_s": 4.1, "lifetime_ps": 15, "percent_of_heat": 2.7}], "heat_capacity_weighted_anharmonic_linewidth_percent_of_frequency": 4.0, "cubic_forces_at_classical_thermal_displacements_percent_of_harmonic": 22, "four_phonon_percent_of_heat_carrying_phonons_scattering": 11, "tunnelling_percent_of_conductivity": 8}, "structure": {"cell": {"a": 6.209, "c": 6.546}, "sites": [["In", "2c", "1/3", "2/3", 0], ["Si", "2e", 0, 0, 0.1721], ["S", "6k", 0.3324, 0, 0.2568]], "relaxed_in": "r²SCAN+rVV10", "starting_structure": "a calculated one from the Alexandria database"}, "ground_state": {"method": "r²SCAN+rVV10", "program": "dft", "energy_above_hull_meV_per_atom": 0, "magnetic_order": "none"}, "notes_on_the_results": {"notes": ["The conductivity would be 14% higher without four-phonon scattering, and 5% lower in the relaxation-time approximation.", "Our own correction for the longest sound waves, which phono3py's mesh samples poorly, gives 12% of the conductivity.", "Tunnelling isn't calculated again for the mean values without four-phonon scattering, with one isotope of each element and in grains, but is held at 0.20 W/(m K).", "By the fitted force constants, the lowest optical mode at Γ is 59 cm⁻¹, moving the atoms mostly along c, with 86% of its kinetic energy on In and 14% on S; and the lowest mode of the waves that double the cell, at A, is 22 cm⁻¹, moving the atoms mostly perpendicular to c, with 51% of its kinetic energy on In, 38% on S and 11% on Si. Under 40 cm⁻¹ the fit can be off by tens of cm⁻¹, and can hide a weak instability.", "At 600 K its phonons are strongly damped. Heat then also shifts their frequencies, which is left out, and can change the value by a third or more.", "A separate calculation of its harmonic spectrum, by frozen waves, found no imaginary mode at its own wavevectors."]}, "run_times": {"this_property": ["Drawing of randomly displaced supercells: 1 s on 4 vCPUs (Intel Xeon).", "r²SCAN+rVV10 single point, 92 runs: from 6 s (40 atoms, 6 k-points) to 19 s (50 atoms, 18 k-points) on 16 vCPUs, summing to 15 min.", "r²SCAN+rVV10 single point, 8 runs (30 atoms): from 10 s (2×2×2 k-mesh) to 18 s (9 k-points) on 4 vCPUs (AMD EPYC), summing to 1.9 min.", "r²SCAN DFPT permittivity and Born charges with their ground state (10 atoms, 81 k-points, further k-points of its own for the field's response): 2.6 min on 4 vCPUs (AMD EPYC 7R43).", "phono3py and FourPhonon, phonon Boltzmann transport with three-phonon scattering and randomly sampled four-phonon processes, after a fit of force constants to given forces (10 atoms, 1,089 three-phonon q-points): 4.9 min on 16 vCPUs (Intel Xeon).", "Together these used 5.7 vCPU-hours."]}}